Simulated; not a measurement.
{"formula": "K9Y3Si12O32F2", "space_group": "P-1", "property": "relaxed structure and formation energy", "method": {"name": "r²SCAN", "program": "dft", "known_error": "On oxides and halides in our tests, it missed measured formation enthalpies by 0.07 eV per atom and volumes by 1% on average. Its competing phases and elements may have used any of our builds. Put on one zero, their energies agreed within 0.13 meV per atom in nine of ten, but about one magnetic run in fifty ended in another state."}, "notes": ["A learned potential took the relaxation's first steps, and DFT finished it. No distortion of lower symmetry was looked for, except any that an order of spins or orbitals brings, so the crystal may be unstable against one.", "The hull is built from a list of measured and predicted phases of these elements, in the same method. Most of those were relaxed by a learned potential and then loosely by DFT, which in a few left the potential's cell as it was.", "In our tests the cohesive energies of 22 transition metals missed by 0.4 eV per atom on average, and a compound carries its elements' errors in proportion.", "A label such as K1 counts that element's sites, in the structure's order.", "Our list of phases has no other structure of this formula, so none was compared.", "The gap in r²SCAN is typically 20 to 30% too narrow, by our tests."], "structure": {"cell": {"a": 6.841, "b": 11.37, "c": 11.392, "alpha": 87.68, "beta": 89.88, "gamma": 80.53}, "sites": [["K", "1a", 0, 0, 0], ["K", "2i", 0.2283, 0.3866, 0.9819], ["K", "2i", 0.3275, 0.1956, 0.2232], ["K", "2i", 0.3368, 0.1541, 0.7861], ["K", "2i", 0.4802, 0.6699, 0.4879], ["Y", "1f", 0.5, 0, 0.5], ["Y", "2i", 0.0123, 0.5118, 0.6623], ["Si", "2i", 0.0574, 0.2322, 0.5107], ["Si", "2i", 0.1555, 0.9099, 0.3027], ["Si", "2i", 0.164, 0.8639, 0.6902], ["Si", "2i", 0.1894, 0.6952, 0.1614], ["Si", "2i", 0.2153, 0.665, 0.8807], ["Si", "2i", 0.4848, 0.4864, 0.2594], ["O", "2i", 0.0009, 0.6491, 0.2166], ["O", "2i", 0.0078, 0.7923, 0.6259], ["O", "2i", 0.0323, 0.3757, 0.5152], ["O", "2i", 0.0402, 0.6026, 0.8359], ["O", "2i", 0.0457, 0.9945, 0.7273], ["O", "2i", 0.1124, 0.8146, 0.4055], ["O", "2i", 0.192, 0.8372, 0.1805], ["O", "2i", 0.2012, 0.6807, 0.0208], ["O", "2i", 0.2215, 0.7965, 0.8187], ["O", "2i", 0.2734, 0.162, 0.5415], ["O", "2i", 0.31, 0.4253, 0.3144], ["O", "2i", 0.336, 0.5121, 0.6513], ["O", "2i", 0.3418, 0.9692, 0.3328], ["O", "2i", 0.3565, 0.8743, 0.6165], ["O", "2i", 0.4027, 0.6269, 0.2156], ["O", "2i", 0.4347, 0.5829, 0.8617], ["F", "2i", 0.2465, 0.1597, 0.0047]], "relaxed_in": "r²SCAN", "before_relaxation": {"source": "a measured one from the Crystallography Open Database", "space_group": "P-1", "cell": {"a": 6.819, "b": 11.335, "c": 11.373, "alpha": 87.85, "beta": 89.75, "gamma": 80.52}, "sites": [["K", "1a", 0, 0, 0], ["K", "2i", 0.2349, 0.3867, 0.9836], ["K", "2i", 0.3285, 0.1945, 0.2236], ["K", "2i", 0.3376, 0.1551, 0.7859], ["K", "2i", 0.4773, 0.6692, 0.4887], ["Y", "1f", 0.5, 0, 0.5], ["Y", "2i", 0.0114, 0.5115, 0.6627], ["Si", "2i", 0.0571, 0.2326, 0.5106], ["Si", "2i", 0.1564, 0.9088, 0.3029], ["Si", "2i", 0.1624, 0.8648, 0.6896], ["Si", "2i", 0.1897, 0.6949, 0.1589], ["Si", "2i", 0.2128, 0.6673, 0.8798], ["Si", "2i", 0.4862, 0.4875, 0.2583], ["O", "2i", 0.003, 0.6473, 0.2148], ["O", "2i", 0.0093, 0.7917, 0.6258], ["O", "2i", 0.029, 0.3756, 0.5151], ["O", "2i", 0.039, 0.6045, 0.8342], ["O", "2i", 0.0425, 0.9946, 0.7261], ["O", "2i", 0.1097, 0.8143, 0.4046], ["O", "2i", 0.192, 0.8362, 0.1818], ["O", "2i", 0.1983, 0.6844, 0.0189], ["O", "2i", 0.2209, 0.797, 0.8169], ["O", "2i", 0.2743, 0.1627, 0.5395], ["O", "2i", 0.3113, 0.4278, 0.3149], ["O", "2i", 0.3365, 0.5084, 0.6538], ["O", "2i", 0.3444, 0.9664, 0.3338], ["O", "2i", 0.3552, 0.876, 0.6163], ["O", "2i", 0.4033, 0.6257, 0.2102], ["O", "2i", 0.4314, 0.5849, 0.8607], ["F", "2i", 0.2528, 0.1589, 0.0048]]}}, "values": {"formation_energy_eV_per_atom": -3.038, "energy_above_hull_meV_per_atom": 0, "cohesive_energy_eV_per_atom": 5.95, "band_gap_eV": 5.42, "gap_is_direct": true, "least_direct_gap_eV": 5.42, "density_g_per_cm3": 2.86, "volume_Å3_per_atom": 15.06, "magnetic_order": "none", "dimensions_of_bonding": 3, "is_polar": false, "nearest_neighbours_Å": {"Si–O": 1.58, "Y–O": 2.22, "K–F": 2.57, "K–O": 2.76}, "neighbours": {"K1": "2 F at 2.68 Å and 6 O (2 at 2.88, 2 at 3.12 and 2 at 3.34 Å) [2 more O at 3.66 Å]", "K2": "1 F at 2.57 Å, 8 O at 2.76 to 3.37 Å and 1 Si at 3.31 Å [2 more O at 3.85 to 3.88 Å]", "K3 and K4": "1 F at 2.57 to 2.61 Å and 6 O at 2.79 to 3.29 Å [more O from 3.33 Å]", "K5": "8 O at 2.76 to 3.29 Å [2 more O at 3.63 to 3.68 Å]", "Y1 and Y2": "6 O at 2.22 to 2.34 Å", "Si1, Si2, Si3, Si4, Si5 and Si6": "4 O at 1.58 to 1.67 Å [SiO₄ tetrahedron, angles 102 to 115°]", "O1, O10, O11, O12, O13 and O14": "1 Si at 1.58 to 1.60 Å, 1 Y at 2.22 to 2.27 Å and 2 K at 2.76 to 2.94 Å", "O2 and O6": "2 Si at 1.62 to 1.67 Å (138 to 146° apart) and 1 K at 2.85 to 2.91 Å", "O3": "1 Si at 1.61 Å, 2 Y at 2.32 and 2.34 Å and 1 K at 3.29 Å", "O4": "1 Si at 1.58 Å, 1 Y at 2.29 Å and 3 K (1 at 2.76, 1 at 3.02 and 1 at 3.17 Å)", "O5, O9 and O16": "2 Si at 1.63 to 1.66 Å (127 to 142° apart) and 2 K at 2.99 to 3.34 Å", "O7": "2 Si at 1.64 and 1.65 Å (128° apart) and 2 K at 2.88 and 3.26 Å", "O8": "2 Si at 1.61 and 1.62 Å (179° apart) and 2 K at 3.16 and 3.37 Å", "O15": "2 Si at 1.65 and 1.66 Å (133° apart) and 3 K (1 at 3.22, 1 at 3.29 and 1 at 3.37 Å)", "F": "4 K (2 at 2.57, 1 at 2.61 and 1 at 2.68 Å)"}, "shortest_distances_of_other_pairs_Å": {"Si–Si": 2.96, "Y–Si": 3.42, "K–K": 3.43, "Y–Y": 3.72, "K–Y": 3.79}, "lowest_mixture_of_other_formulas": [{"formula": "K3YSi6O15", "space_group": "Imma", "share_of_atoms": 0.464, "formation_energy_eV_per_atom": -2.992, "structure_is_by_analogy": true}, {"formula": "K5Y2Si4O13F", "space_group": "P2_1/m", "share_of_atoms": 0.365, "formation_energy_eV_per_atom": -3.044, "structure_is_from": "the Materials Project"}, {"formula": "K2Si4O9", "space_group": "P6_3/m", "share_of_atoms": 0.139, "formation_energy_eV_per_atom": -2.862, "structure_is_from": "the Materials Project"}, {"formula": "K2YF5", "space_group": "Pnma", "share_of_atoms": 0.032, "formation_energy_eV_per_atom": -3.769, "structure_is_from": "the Materials Project"}], "energy_above_that_mixture_meV_per_atom": -20}, "measured": ["Measured at 298 K: a = 6.819 Å, b = 11.335 Å, c = 11.373 Å, α = 87.85°, β = 89.75° and γ = 80.52° (Kahlenberg and Manninger, Acta Crystallographica E, 2014; COD 2239072). The relaxed volume is 0.8% larger. In the measured cell, the relaxed fractional coordinates put every atom within 0.07 Å of its measured place.", "Measured: volume 14.94 Å³/atom (298 K, diffraction)."], "notes_on_the_results": {"notes": ["Through its 6 O, Y1 shares corners with 6 Si. Through its 6 O, Y2 shares an edge with 1 Y, and corners with 6 Si. Through its 4 O, Si1 shares corners with 3 Y and 2 Si (Si–O–Si 138 to 146°). Through their 4 O, Si2 to Si5 each share corners with 1 Y and 3 Si (Si–O–Si 127 to 179°). Through its 4 O, Si6 shares corners with 2 Y and 2 Si (Si–O–Si 127 to 133°). That count leaves out K and F.", "The formation energy is relative to bcc K, hcp Y (ferromagnetic in r²SCAN, unlike the real metal; the moments lower that metal by about 40 meV per Y atom), diamond Si, O₂ molecules and F₂ molecules.", "The relaxed crystal is itself among the listed phases, one from the Materials Project, and the Materials Project or the COD lists a sample in its space group.", "No moments survive from a start with parallel spins.", "The band gap is direct, at Γ."]}, "run_times": {"relaxation_and_ground_state": ["The learned potential PET-MAD, first guess at the structure, which DFT may not use (58 atoms): 22 s on 4 vCPUs (AMD EPYC).", "r²SCAN single point, 2 runs (58 atoms): 17 s (12 k-points, spin-polarised) and 29 s (54 k-points) on 16 vCPUs (AMD EPYC).", "r²SCAN relaxation (58 atoms, 12 k-points, 6 steps): 23 s on 16 vCPUs (AMD EPYC).", "r²SCAN single point with band energies, 2 runs (58 atoms, 12 k-points): 20 s (bands at 16 k-points) and 46 s (bands at 67 k-points) on 16 vCPUs (AMD EPYC).", "Together these used 37 vCPU-minutes."]}}